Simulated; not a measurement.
{"formula": "Ag2ZrTe3", "space_group": "C2/m", "property": "band gap under pressure", "method": {"name": "r²SCAN+rVV10, from cells of slightly less and more volume with the shape and atoms relaxed, at 0 K", "program": "dft", "known_error": "In our tests of r²SCAN on nine mostly stiff crystals without moments, the gap's dE/d ln V was on average 1.0 eV from the measured one and its dE/dP 7 meV per GPa, though a soft crystal's error per GPa can be many times that."}, "notes": ["The slopes leave out spin–orbit coupling, which can change them.", "The remaining notes are on the crystal's structure and ground state.", "r²SCAN+rVV10 puts Cu's and Ag's filled d levels too high, so such a compound's gap is typically 0.6 to 1.1 eV too narrow, and can close."], "structure": {"cell": {"a": 21.019, "b": 4.216, "c": 7.533, "beta": 92.97}, "sites": [["Ag", "4i", 0.04, 0, 0.1584], ["Ag", "4i", 0.2921, 0, 0.5506], ["Zr", "4i", 0.3536, 0, 0.9367], ["Te", "4i", 0.0962, 0, 0.8311], ["Te", "4i", 0.2429, 0, 0.1981], ["Te", "4i", 0.4217, 0, 0.6268]], "relaxed_in": "r²SCAN+rVV10", "starting_structure": "a calculated one, made by putting other elements into a structure from the Materials Project or the Crystallography Open Database and relaxing it with the learned potential PET-OMat"}, "values": {"gap_slope_with_pressure_meV_per_GPa": -60.0, "gap_slope_with_log_volume_eV": 2.37, "least_direct_gap_slope_with_log_volume_eV": 1.54, "hydrostatic_bulk_modulus_GPa": 39.5}, "ground_state": {"method": "r²SCAN+rVV10", "program": "dft", "energy_above_hull_meV_per_atom": 7, "band_gap_eV": 0.56, "band_gap_with_spin_orbit_eV": 0.47, "magnetic_order": "none"}, "notes_on_the_results": {"notes": ["With 2% less and more volume (steps of 0.02 in ln V), and the shape and atoms relaxed, the pressure changes by +0.84 and −0.74 GPa, which is a bulk modulus of 39.5 GPa. Each 1% of volume changes a by 0.29%, b by 0.28% and c by 0.45%, and the angles too.", "The r²SCAN+rVV10 gap changes by −49 meV when squeezed and by +46 meV when stretched, so dE/d ln V is 2.37 eV and dE/dP is −60.0 meV per GPa.", "The least direct gap changes by −30 meV when squeezed and by +31 meV when stretched, so its dE/d ln V is 1.54 eV and its dE/dP is −38.9 meV per GPa."]}, "run_times": {"this_property": ["r²SCAN+rVV10 relaxation in a fixed cell, 7 runs (12 atoms, 135 k-points): from 16 s (3 steps) to 31 s (5 steps) on 16 vCPUs (AMD EPYC), summing to 2.7 min.", "r²SCAN+rVV10 single point with band energies, 3 runs (12 atoms, 80 k-points, bands at 35 k-points): 10 to 11 s each on 16 vCPUs (AMD EPYC), summing to 32 s.", "Together these used 51 vCPU-minutes."]}}